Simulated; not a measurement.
{"formula": "Fe2Ni8Sn", "space_group": "C2/m", "property": "magnetic ground state among collinear orders", "method": {"name": "r²SCAN", "program": "dft", "known_error": "On metals of V to Ni other than oxides and halides in our tests, it told rightly whether a magnet has a net moment or is an antiferromagnet in 82 of 96, made strong magnets' net moments 14% too large on average, and gave moments to 13 of 22 that have no magnetic order. Its competing phases and elements may have used any of our builds. Put on one zero, their energies agreed within 0.13 meV per atom in nine of ten, but about one magnetic run in fifty ended in another state."}, "notes": ["The moments are spins alone, and a site's is that within a sphere whose radius is about 0.4 of its atom's shortest bond.", "A label such as Ni1 counts that element's sites, in the structure's order.", "The values with spin–orbit coupling rest on a further run, with no atom moved and the spins started along c. All the others leave it out.", "Moments that are too large can reverse the polarisation's sign, as they do in iron.", "r²SCAN puts the magnetic metals Cr, Fe and Co too low in energy beside many of their compounds, so one that has been made can seem unstable, most of all where that element is among its competing phases.", "In our tests r²SCAN made most magnetic metals' net moments too large, a few by over half. A weak moment can be several times too large, and even a large one may not be real."], "caution": "Some of these results are doubtful; see the notes after them.", "structure": {"cell": {"a": 12.897, "b": 3.6, "c": 5.697, "beta": 105.81}, "sites": [["Fe", "4i", 0.2742, 0, 0.352], ["Ni", "4i", 0.0951, 0, 0.4669], ["Ni", "4i", 0.1852, 0, 0.9104], ["Ni", "4i", 0.3547, 0, 0.801], ["Ni", "4i", 0.4522, 0, 0.2857], ["Sn", "2a", 0, 0, 0]], "relaxed_in": "r²SCAN", "starting_structure": "a calculated one from the Alexandria database"}, "values": {"magnetic_order": "ferromagnetic", "kind_of_order_is_decided_in_this_method": true, "net_moment_μB_per_formula_unit": 10.42, "magnetisation_T": 0.95, "site_moments_μB": {"Fe": 3.11, "Ni1": 0.7, "Ni2": 0.65, "Ni3": 0.58, "Ni4": 0.52}, "spin_polarisation_at_fermi_level_percent": -51, "with_spin_orbit": {"sizes_of_spin_moments_μB": {"Fe": 3.1, "Ni": {"from": 0.5, "to": 0.68}}, "net_spin_moment_μB_per_formula_unit": 10.24}, "without_it_on_the_same_k_points": {"sizes_of_spin_moments_μB": {"Fe": 3.1, "Ni": {"from": 0.5, "to": 0.69}}, "net_spin_moment_μB_per_formula_unit": 10.27}, "list_of_orders": [{"order": "parallel spins", "energy_meV_per_magnetic_atom": 0}, {"order": "spins opposed in none of the Fe–Fe pairs at 2.65 Å, none at 4.28 Å and half at 5.60 Å", "energy_meV_per_magnetic_atom": 5.3}, {"order": "spins opposed in none of the Fe–Fe pairs at 2.65 Å, none at 4.28 Å and all at 5.60 Å", "energy_meV_per_magnetic_atom": 10.5}, {"order": "spins opposed in none of the Fe–Fe pairs at 2.65 Å, all at 4.28 Å and none at 5.60 Å", "energy_meV_per_magnetic_atom": 23}, {"order": "spins opposed in all of the Fe–Fe pairs at 2.65 Å, none at 4.28 Å and none at 5.60 Å", "energy_meV_per_magnetic_atom": 45}]}, "ground_state": {"method": "r²SCAN", "program": "dft", "energy_above_hull_meV_per_atom": 78}, "notes_on_the_results": {"notes": ["By their coarse meshes of k-points, the list's energies can be several meV off.", "The polarisation is averaged over about 0.1 eV, and is negative since it favours the minority spin.", "This is the lowest state found from 15 collinear starts. The list's distances and energies, per Fe or Ni atom, are from rougher runs with fewer k-points, on the structure relaxed from parallel spins. With the two compared states relaxed and with the full k-points, the best other state of short period (spins opposed in none of the pairs at 2.65 Å, none at 4.28 Å and all at 5.60 Å) lies 10.3 meV per Fe or Ni atom higher. An order that turns over less often, as with two layers up and two down, or unevenly, as with one spin in four, lies closer to parallel spins, at +5.3 meV per Fe or Ni atom with the full k-points, but isn't counted as the best other state. The list leaves out further states, from +32 up."]}}